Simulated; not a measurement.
{"formula": "PbTc(PO4)2", "space_group": "C2/m", "property": "altermagnetism and spin splitting", "method": {"name": "r²SCAN", "program": "dft", "known_error": "Its classing of a given order agreed with a second analysis for all 137 antiferromagnets in our tests, so it is as sure as the calculated order and structure."}, "notes": ["In the calculated order, spins are opposed in half of the Tc–Tc pairs at 4.83 Å and in all at 5.24 Å. The real crystal's pattern can be another.", "The values leave out spin–orbit coupling.", "The remaining notes are on the crystal's structure and ground state.", "r²SCAN can choose the wrong magnetic order, or give one to a crystal that really has none."], "caution": "The crystal's structure or ground state is in some doubt; see the notes after the results.", "structure": {"cell": {"a": 8.107, "b": 5.237, "c": 7.5, "beta": 93.1}, "sites": [["Pb", "2a", 0, 0, 0], ["Tc", "2c", 0, 0, 0.5], ["P", "4i", 0.3664, 0, 0.7152], ["O", "4i", 0.239, 0, 0.5575], ["O", "4i", 0.303, 0, 0.9005], ["O", "8j", 0.0223, 0.2591, 0.3046]], "relaxed_in": "r²SCAN", "starting_structure": "a calculated one from the Open Quantum Materials Database"}, "values": {"is_altermagnet": false, "largest_spin_moment_within_a_sphere_μB": 1.67}, "ground_state": {"method": "r²SCAN", "program": "dft", "energy_above_hull_meV_per_atom": 0, "magnetic_order": "antiferromagnetic"}, "notes_on_the_results": {"notes": ["It isn't an altermagnet, since a translation takes one spin's atoms to the other's, which makes the two spins' bands the same at every k-point. None of the orders that were searched is one.", "The remaining notes are on the crystal's structure and ground state.", "Without a U, the gap in r²SCAN of a compound with moments on an open d shell can be several times too narrow."]}}